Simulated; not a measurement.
{"formula": "TiAu4Al", "space_group": "Cmmm", "property": "Mössbauer parameters", "of": {"nucleus": "197Au"}, "method": {"name": "r²SCAN", "program": "dft", "known_error": "Those of linear gold(I) were 11 to 38% too small, and those of square-planar gold(III) up to 1.9 mm/s off, most of all where the measured one is near zero."}, "notes": ["Spin–orbit coupling is left out, which can move the gradients at and beside Au. In our tests it moved some heavy elements' by next to nothing, and Bi's in Bi₂Se₃ by over half.", "The line was fitted to shifts from −1.47 to +2.45 mm/s, so one outside that range may be further off."], "caution": "The crystal's structure or ground state is in some doubt; see the notes after the results.", "values": {"sites": {"Au1": {"isomer_shift_mm_per_s": null, "quadrupole_splitting_mm_per_s": -1.7, "Vzz_1e21_V_per_m2": -15.7, "asymmetry": 0.32, "Vzz_axis": "along b (along its bonds to Au and Ti)"}, "Au2": {"isomer_shift_mm_per_s": null, "quadrupole_splitting_mm_per_s": -1.02, "Vzz_1e21_V_per_m2": -9.59, "asymmetry": 0.07, "Vzz_axis": "along b (along its bonds to Al and Au)"}}}, "structure": {"cell": {"a": 4.81, "b": 8.581, "c": 4.811}, "sites": [["Ti", "2a", 0, 0, 0], ["Au", "4i", 0, 0.3375, 0], ["Au", "4j", 0, 0.1611, 0.5], ["Al", "2c", 0.5, 0, 0.5]], "relaxed_in": "r²SCAN", "starting_structure": "a guess, made by putting other elements into another crystal's structure, and relaxing or resizing it with learned potentials"}, "ground_state": {"method": "r²SCAN", "program": "dft", "energy_above_hull_meV_per_atom": 0, "magnetic_order": "none"}, "notes_on_the_results": {"notes": ["The parameters are for atoms at rest. Velocities are for the γ ray of 77.3 keV. The splitting has the sign of eQVzz, for the ground level's tabulated quadrupole moment Q of +547 mb (Stone, IAEA, INDC(NDS)-0833, 2021). A site's number counts its element's sites in the structure's order.", "At Au1 the isomer shift comes out as +2.85 mm/s.", "At Au2 the isomer shift comes out as +2.42 mm/s.", "By Löwdin's projections in the DFT code, Au1's d orbitals hold 9.61 electrons, and dxy + dx²−y² − (dxz + dyz)/2 − dz² is +0.04, with z along the axis of Vzz; Au2's d orbitals hold 9.63 electrons, and dxy + dx²−y² − (dxz + dyz)/2 − dz² is +0.03, with z along the axis of Vzz. These counts move charge from anions to cations, so they compare only between sites with like neighbours, and to about 0.03 electron. A positive imbalance makes Vzz more positive, but uneven p orbitals, which aren't counted, often outweigh it.", "The isomer shift is against a source in Pt, from the density at the nucleus by a straight line that is fitted to the measured shifts of 12 sites. It misses those by nearly a fifth of their range, so the shift isn't given as a value.", "The remaining notes are on the crystal's structure and ground state.", "Learned potentials relaxed some other structures of this formula and put them higher, and DFT didn't calculate them, so one may still be lower."]}, "run_times": {"this_property": ["r²SCAN single point with electric field gradients (6 atoms, 3,888 k-points): 50 s on 4 vCPUs (Intel Xeon).", "r²SCAN single point with electric field gradients on a coarser k-mesh as a check (6 atoms, 1,890 k-points): 55 s on 4 vCPUs (Intel Xeon).", "r²SCAN single point (6 atoms, 800 k-points): 20 s on 4 vCPUs (AMD EPYC).", "Together these used 8.3 vCPU-minutes."]}}